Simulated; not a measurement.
{"formula": "HgGeS", "space_group": "P3m1", "property": "Raman spectrum", "method": {"name": "harmonic modes at Γ, from force constants by displacements in r²SCAN+rVV10, and Born charges and Raman tensors by perturbation theory in r²SCAN, with Placzek's formula for a powder's areas at 532 nm and 300 K, off resonance", "program": "The DFT code, with our own scripts for the modes, their symmetries and their areas", "known_error": "In our tests on 40 insulators, half of 110 measured Raman lines were met within 1.4%, and nine in ten within 7%; the line of largest area was the one that is measured strongest in 8 of 10 crystals (whose spectra we took from memory), and no efficiency was set against a measured one."}, "notes": ["Strongest means of largest area. Widths aren't calculated, and a narrow line may stand taller.", "Only a few kinds of bond are examined in naming a mode's motion, so it may also stretch others.", "Stability away from Γ wasn't calculated.", "The values leave out spin–orbit coupling.", "The remaining notes are on the crystal's structure and ground state.", "Without spin–orbit coupling, a narrow gap in r²SCAN+rVV10 of a compound of Sb, Te, Hg or Tl can be too wide as well as too narrow."], "caution": "Some of these results are doubtful; see the notes after them.", "values": {"lines_allowed_by_symmetry": 4, "strongest_line_cm-1": 51, "strongest_line_percent_of_area": 53, "strongest_line_efficiency_1e-9_per_cm_per_sr": 15000, "total_efficiency_1e-9_per_cm_per_sr": 28000, "lines": [{"frequency_cm-1": 22, "symmetry": "E", "area_percent_of_strongest": null, "kinetic_energy_and_motion": "Ge 46%, Hg 34%, S 19%"}, {"frequency_cm-1": 51, "symmetry": "A1", "area_percent_of_strongest": 100, "kinetic_energy_and_motion": "Ge 45%, Hg 34%, S 21%"}, {"frequency_cm-1": 247, "symmetry": "E", "area_percent_of_strongest": 31, "kinetic_energy_and_motion": "S 70%, Ge 30%; stretches Ge–S"}, {"frequency_cm-1": 378, "symmetry": "A1", "area_percent_of_strongest": 57, "kinetic_energy_and_motion": "S 69%, Ge 31%; stretches Ge–S"}], "optical_modes_by_where_symmetry_allows_them": {"Raman and infrared": "2A1 + 2E"}, "mean_electronic_permittivity": 11.08}, "structure": {"cell": {"a": 3.438, "c": 7.331}, "sites": [["Hg", "1a", 0, 0, 0], ["Ge", "1b", "1/3", "2/3", 0.3986], ["S", "1c", "2/3", "1/3", 0.5833]], "relaxed_in": "r²SCAN+rVV10", "starting_structure": "a calculated one from the Alexandria database"}, "ground_state": {"method": "r²SCAN+rVV10", "program": "dft", "energy_above_hull_meV_per_atom": 83, "magnetic_order": "none"}, "notes_on_the_results": {"notes": ["Its lines under 50 cm⁻¹ aren't counted among the strongest, in the shares or in the efficiencies. They lie close to the laser's own line, and their areas go nearly as the inverse square of an unsure frequency. As calculated, and in percent of the strongest line above 50 cm⁻¹, the area is 71 at 22 cm⁻¹.", "With a least direct gap of only 1.53 eV in r²SCAN+rVV10, the Raman strengths are rough, and in our test a gap of 1.2 eV gave ZnO the wrong strongest line. They grow fast as a gap narrows, so any error in the gap shows in them, and a laser of 2.33 eV that is near the real gap, or above it, gives other strengths, by resonance.", "Polar modes are given at their transverse frequencies, with only the Raman area that is scattered within about 15 cm⁻¹ of those. Their longitudinal and oblique waves scatter at other frequencies, up to 386 cm⁻¹, and are left out of the lines, the total and the shares."]}, "run_times": {"this_property": ["r²SCAN+rVV10 finite-difference Γ-point phonons with their ground state (3 atoms, 243 k-points): 31 s on 4 vCPUs (AMD EPYC).", "r²SCAN DFPT permittivity and Born charges with their ground state (3 atoms, 243 k-points, 1,944-point k-mesh for the density and further k-points of its own for the field's response): 84 s on 4 vCPUs (AMD EPYC).", "r²SCAN DFPT Raman tensors and χ⁽²⁾ with their ground state (3 atoms, 196 k-points, 2,916-point k-mesh for the density and further k-points of its own for the field's response): 1.9 min on 16 vCPUs (AMD EPYC).", "Together these used 38 vCPU-minutes."]}}